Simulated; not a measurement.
{"material": "amorphous SiO₂/largely crystalline HfO₂ with an oxide layer of 50% Ge and 50% Lu", "family": "dipole layers between amorphous silica and largely crystalline hafnia", "design": {"dopant": "Ge", "codopant": "Lu", "share": 50}, "added_cations_1e14_per_cm2": {"Ge": 3.63, "Lu": 3.63}, "method": "Learned potentials made this structure. NEP89 quenched the two films, and PET-MAD relaxed them, and then, with every mass set to 25 u, melted the middle of the stack at 5000 K, held it at 3200 K for 4.5 ps, cooled it to 1400 K in 9 ps and then to 100 K, and relaxed it. r²SCAN at 500 eV (PAW, Γ point, dipole correction) then relaxed it for up to 12 steps, towards 0.12 eV/Å. Atoms tagged 0 stayed where the potentials put them, and those tagged 2 moved as one body. The undoped stacks' and crystalline oxides' values were calculated beforehand in the DFT code, with the same PAW files. A threshold shift is the vacuum step of a blank, which is the same stack with a layer of HfO₂, less this stack's.", "check_against_measurements": "This method missed its check: for six elements, differences between mean shifts were 0.32 V off, where 0.25 was allowed and predicting no change gives 0.44. That supports a large change's direction, and not its size. The other quantities are unchecked. No measured shift was compared for Ge. No measured shift was compared for Lu.", "limits": "There is no silicon channel, gate metal or fixed charge, and the layer was put at the interface by hand. The potentials have no explicit long-range electrostatics. PET-MAD's energies favour large dipoles more than r²SCAN's do, so it probably exaggerates differences between layers. The slab's free faces can set its gap. The melt's height is fixed by an assumed volume for each oxide, which the added thickness mostly repeats.", "note": "This is one small glass. Its step scatters from glass to glass by 0.6 to 1.2 V, depending on the layer, so only the mean of many is a prediction. A state's shares are as the DFT code divides it among the atoms, and another division would give other shares.", "zero_of_the_shifts": "The blank only adds HfO₂ to HfO₂, which should shift nothing, yet its vacuum step lies 0.26 ± 0.05 V from that of the stack with no layer, for an unknown cause. So the zero of these shifts is unsure by about that much, and those from the blank were mostly more negative than the measured ones. This layer's mean shift is negative from the blank and positive from the stack with no layer, so the calculation doesn't show which way it moves a threshold.", "threshold_shift_of_all_cells_V": {"mean": -0.124, "standard_error": 0.075, "cells": 124, "mean_from_the_stack_with_no_layer": 0.142}, "r2SCAN": {"vacuum_step_hafnia_less_silica_eV": -2.017, "slab_gap_eV": 3.955, "highest_filled_state_shares": {"O": 0.86, "Si": 0.01, "Hf": 0.02, "Lu": 0.1, "Ge": 0.01}, "lowest_empty_state_shares": {"O": 0.39, "Si": 0.0, "Hf": 0.61, "Lu": 0.0, "Ge": 0.0}, "threshold_shift_V": 1.051, "largest_force_left_eV_per_angstrom": 0.079, "dopants": {"Ge": {"effective_coordination_number": 4.63, "oxygen_bond_angstrom": 1.813, "share_of_its_oxygens_on_Si": 0.2, "share_of_its_oxygens_on_Hf": 0.47}, "Lu": {"effective_coordination_number": 4.84, "oxygen_bond_angstrom": 2.17, "share_of_its_oxygens_on_Si": 0.32, "share_of_its_oxygens_on_Hf": 0.58}}, "Si_O_Si_bridges": 43, "oxygens_on_one_Si": 10, "O_O_bonds": 0}, "HSE06_on_that_structure": {"vacuum_step_hafnia_less_silica_eV": -2.155, "slab_gap_eV": 5.061}, "structure_from_the_learned_potentials": {"cell_angstrom": [10.5, 10.5, 29.0], "elements": "O Si Si Si O O O Si O O O O O O O Si O O Si Si O O Si O O Si O O Si O Si O Si O Si O O O Si O O O O O Si Si O O O Si O O O O Si O O Si O O O O O Si O Si O Si Si Si O O O O Hf O O O Hf Hf O Hf O Hf Hf O O Hf O O O O Hf O O O O Hf Hf O O O Hf O O Hf O O O O Hf O Hf Hf O O Hf Hf Hf O O O O O O O O O Hf O O Hf Hf Hf Hf O O O O Hf O O O O Lu O Lu O O O O O O O Ge O Lu O O Ge Lu Ge O O O Ge", "tags": "0001010110010101001110110111000101111000000100001001010101111010110001011212121111122222121211121222222211212221121212112122121111212212112221111111111111111111111111", "positions_angstrom": [[7.743, 0.365, 5.532], [9.655, 6.299, 8.151], [7.18, 1.645, 6.407], [9.83, 7.541, 10.831], [1.966, 5.513, 5.734], [2.905, 3.789, 9.804], [10.245, 7.582, 7.366], [1.898, 9.201, 10.251], [1.306, 0.102, 10.836], [6.762, 8.245, 5.338], [7.498, 1.3, 7.985], [9.377, 0.525, 10.071], [8.402, 5.485, 7.5], [2.467, 1.097, 13.756], [0.429, 5.288, 8.073], [8.343, 10.22, 11.071], [3.124, 0.401, 6.759], [3.268, 7.054, 7.497], [0.339, 7.514, 15.168], [3.245, 3.716, 11.403], [6.527, 5.56, 11.725], [9.973, 4.476, 5.781], [5.105, 6.234, 11.263], [5.165, 7.678, 11.993], [5.882, 6.712, 7.325], [9.818, 5.558, 13.276], [4.564, 10.313, 12.791], [7.071, 10.011, 10.081], [1.796, 0.036, 7.629], [5.55, 1.588, 6.208], [4.544, 6.226, 8.083], [3.188, 8.865, 11.091], [3.195, 3.532, 8.175], [9.151, 6.795, 9.574], [0.476, 2.931, 12.231], [10.452, 1.599, 12.964], [8.344, 5.765, 14.052], [1.057, 1.199, 8.523], [6.973, 10.341, 8.534], [4.412, 6.795, 5.198], [4.245, 4.676, 7.701], [9.366, 8.758, 5.346], [4.045, 2.17, 8.284], [3.96, 5.154, 11.83], [7.913, 9.271, 5.927], [8.308, 4.665, 6.103], [7.144, 5.593, 5.299], [2.264, 9.379, 8.674], [1.889, 3.723, 12.348], [2.872, 6.86, 5.919], [5.365, 10.351, 8.176], [4.834, 6.378, 9.672], [7.734, 9.245, 7.576], [4.034, 2.373, 11.925], [6.051, 6.814, 5.713], [0.337, 2.622, 10.638], [7.751, 3.126, 6.077], [3.974, 1.297, 13.211], [0.814, 8.012, 10.42], [5.433, 5.651, 14.409], [0.552, 6.151, 14.183], [1.903, 3.441, 7.163], [9.862, 6.393, 11.938], [0.908, 4.65, 6.64], [9.866, 3.981, 12.876], [4.034, 8.78, 12.472], [0.64, 10.018, 6.657], [0.274, 8.526, 6.166], [4.538, 0.976, 7.326], [0.367, 1.134, 9.996], [1.712, 7.989, 5.528], [3.253, 8.059, 13.667], [0.989, 2.562, 15.357], [2.199, 5.804, 21.98], [9.952, 2.361, 19.666], [10.172, 2.309, 21.774], [8.525, 9.24, 18.067], [2.2, 9.305, 21.983], [4.683, 2.248, 19.608], [4.726, 5.66, 19.765], [9.251, 1.332, 15.565], [9.918, 5.785, 19.665], [8.711, 7.522, 19.887], [3.665, 9.304, 23.381], [6.33, 0.561, 22.279], [7.445, 2.312, 21.981], [4.917, 5.81, 21.797], [6.33, 7.558, 22.279], [4.275, 6.775, 16.383], [4.96, 0.558, 23.753], [8.484, 5.768, 18.069], [7.776, 4.061, 23.797], [9.86, 9.309, 19.628], [6.076, 4.034, 20.138], [0.828, 4.049, 20.121], [7.442, 9.31, 21.984], [0.711, 5.704, 18.111], [3.665, 2.303, 23.381], [8.922, 2.309, 23.361], [10.214, 7.559, 23.728], [7.774, 0.562, 23.796], [10.171, 5.808, 21.774], [3.664, 5.804, 23.379], [4.917, 9.309, 21.798], [0.787, 7.54, 20.04], [2.145, 0.318, 18.41], [2.517, 7.553, 23.797], [8.847, 0.636, 19.796], [2.517, 4.054, 23.797], [4.961, 7.555, 23.754], [1.085, 0.554, 22.262], [5.907, 5.676, 18.164], [1.782, 7.539, 18.112], [1.085, 4.054, 22.259], [2.143, 0.437, 16.398], [2.517, 0.553, 23.802], [7.279, 3.985, 18.412], [8.922, 5.808, 23.361], [2.149, 4.197, 18.308], [3.236, 2.17, 17.966], [10.216, 4.056, 23.73], [8.752, 4.038, 19.889], [10.213, 0.558, 23.729], [4.961, 4.057, 23.755], [5.824, 7.543, 20.058], [4.918, 2.311, 21.798], [6.093, 0.567, 20.11], [6.01, 9.316, 18.109], [4.829, 9.429, 19.692], [3.183, 8.977, 18.587], [2.2, 2.302, 21.983], [7.307, 7.7, 18.363], [1.085, 7.555, 22.259], [8.921, 9.308, 23.361], [2.941, 2.248, 15.797], [7.444, 5.809, 21.982], [3.094, 6.165, 18.813], [8.664, 2.482, 17.858], [7.775, 7.558, 23.796], [6.33, 4.06, 22.28], [10.17, 9.308, 21.774], [3.572, 3.948, 19.777], [0.856, 0.645, 20.026], [6.045, 2.361, 18.127], [0.721, 0.371, 14.629], [1.715, 7.416, 16.062], [8.414, 1.943, 13.665], [3.59, 0.565, 19.881], [0.165, 8.871, 14.4], [7.921, 0.446, 12.405], [9.63, 7.12, 16.143], [7.026, 4.576, 16.271], [7.143, 7.1, 16.326], [0.687, 9.318, 18.111], [8.544, 5.73, 16.179], [6.985, 3.36, 13.423], [3.131, 6.305, 14.745], [4.556, 2.012, 14.576], [9.615, 4.318, 15.922], [10.041, 2.692, 16.443], [7.392, 0.586, 18.262], [5.768, 5.952, 16.227], [0.637, 2.602, 17.952], [8.963, 8.758, 11.382], [2.85, 4.249, 16.397], [6.738, 5.017, 13.384]]}, "structure_after_r2SCAN": {"cell_angstrom": [10.5, 10.5, 29.0], "elements": "O Si Si Si O O O Si O O O O O O O Si O O Si Si O O Si O O Si O O Si O Si O Si O Si O O O Si O O O O O Si Si O O O Si O O O O Si O O Si O O O O O Si O Si O Si Si Si O O O O Hf O O O Hf Hf O Hf O Hf Hf O O Hf O O O O Hf O O O O Hf Hf O O O Hf O O Hf O O O O Hf O Hf Hf O O Hf Hf Hf O O O O O O O O O Hf O O Hf Hf Hf Hf O O O O Hf O O O O Lu O Lu O O O O O O O Ge O Lu O O Ge Lu Ge O O O Ge", "tags": "0001010110010101001110110111000101111000000100001001010101111010110001011212121111122222121211121222222211212221121212112122121111212212112221111111111111111111111111", "positions_angstrom": [[7.743, 0.365, 5.532], [9.655, 6.299, 8.151], [7.18, 1.645, 6.407], [9.855, 7.561, 10.801], [1.966, 5.513, 5.734], [2.946, 3.815, 9.802], [10.245, 7.582, 7.366], [1.938, 9.205, 10.25], [1.382, 0.117, 10.841], [6.762, 8.245, 5.338], [7.498, 1.3, 7.985], [9.428, 0.525, 10.094], [8.402, 5.485, 7.5], [2.643, 1.158, 13.657], [0.429, 5.288, 8.073], [8.38, 10.22, 11.068], [3.124, 0.401, 6.759], [3.268, 7.054, 7.497], [0.526, 7.512, 15.046], [3.362, 3.722, 11.372], [6.648, 5.58, 11.614], [9.973, 4.476, 5.781], [5.201, 6.241, 11.224], [5.271, 7.681, 11.95], [5.882, 6.712, 7.325], [9.959, 5.556, 13.199], [4.688, 10.304, 12.687], [7.105, 10.021, 10.082], [1.796, 0.036, 7.629], [5.55, 1.588, 6.208], [4.544, 6.226, 8.083], [3.248, 8.832, 11.05], [3.195, 3.532, 8.175], [9.143, 6.832, 9.556], [0.602, 2.931, 12.191], [10.573, 1.592, 12.91], [8.486, 5.776, 13.965], [1.057, 1.199, 8.523], [6.973, 10.341, 8.534], [4.412, 6.795, 5.198], [4.245, 4.676, 7.701], [9.366, 8.758, 5.346], [4.045, 2.17, 8.284], [4.081, 5.151, 11.831], [7.913, 9.271, 5.927], [8.308, 4.665, 6.103], [7.144, 5.593, 5.299], [2.264, 9.379, 8.674], [2.024, 3.699, 12.332], [2.872, 6.86, 5.919], [5.365, 10.351, 8.176], [4.844, 6.388, 9.661], [7.734, 9.245, 7.576], [4.196, 2.391, 11.839], [6.051, 6.814, 5.713], [0.417, 2.636, 10.607], [7.751, 3.126, 6.077], [4.152, 1.3, 13.106], [0.836, 8.037, 10.406], [5.613, 5.651, 14.303], [0.715, 6.153, 14.062], [1.903, 3.441, 7.163], [9.951, 6.372, 11.858], [0.908, 4.65, 6.64], [9.998, 3.982, 12.82], [4.132, 8.776, 12.405], [0.64, 10.018, 6.657], [0.274, 8.526, 6.166], [4.538, 0.976, 7.326], [0.416, 1.132, 10.008], [1.712, 7.989, 5.528], [3.355, 8.076, 13.611], [1.187, 2.586, 15.237], [2.416, 5.825, 21.834], [10.164, 2.389, 19.527], [10.389, 2.33, 21.627], [8.754, 9.253, 17.91], [2.417, 9.326, 21.837], [4.903, 2.266, 19.456], [4.939, 5.681, 19.626], [9.459, 1.314, 15.518], [10.132, 5.806, 19.518], [8.927, 7.545, 19.743], [3.882, 9.324, 23.234], [6.547, 0.581, 22.132], [7.662, 2.332, 21.835], [5.134, 5.83, 21.65], [6.547, 7.579, 22.133], [4.456, 6.802, 16.259], [5.177, 0.578, 23.607], [8.696, 5.785, 17.935], [7.993, 4.081, 23.651], [10.076, 9.328, 19.476], [6.295, 4.064, 19.999], [1.054, 4.067, 19.983], [7.659, 9.331, 21.838], [0.921, 5.722, 17.972], [3.882, 2.324, 23.234], [9.139, 2.329, 23.215], [10.431, 7.58, 23.582], [7.991, 0.582, 23.65], [10.388, 5.829, 21.627], [3.881, 5.824, 23.232], [5.134, 9.33, 21.651], [1.009, 7.559, 19.898], [2.37, 0.325, 18.286], [2.734, 7.574, 23.651], [9.07, 0.656, 19.634], [2.734, 4.074, 23.65], [5.178, 7.576, 23.608], [1.302, 0.575, 22.115], [6.107, 5.707, 18.031], [2.012, 7.551, 17.974], [1.302, 4.074, 22.112], [2.349, 0.454, 16.28], [2.734, 0.574, 23.655], [7.488, 4.011, 18.279], [9.139, 5.828, 23.215], [2.368, 4.22, 18.185], [3.444, 2.187, 17.842], [10.433, 4.076, 23.583], [8.967, 4.064, 19.764], [10.43, 0.579, 23.583], [5.178, 4.078, 23.609], [6.051, 7.566, 19.92], [5.135, 2.331, 21.652], [6.324, 0.585, 19.961], [6.231, 9.337, 17.959], [5.062, 9.448, 19.542], [3.408, 8.987, 18.461], [2.417, 2.323, 21.837], [7.526, 7.723, 18.213], [1.302, 7.576, 22.113], [9.138, 9.329, 23.215], [3.14, 2.264, 15.67], [7.661, 5.83, 21.836], [3.297, 6.171, 18.696], [8.878, 2.527, 17.736], [7.992, 7.579, 23.649], [6.547, 4.08, 22.133], [10.387, 9.329, 21.627], [3.801, 3.962, 19.637], [1.078, 0.666, 19.891], [6.255, 2.387, 17.982], [0.908, 0.374, 14.541], [1.897, 7.403, 15.939], [8.55, 1.95, 13.625], [3.821, 0.578, 19.74], [0.355, 8.876, 14.29], [7.968, 0.461, 12.4], [9.815, 7.126, 16.017], [7.206, 4.587, 16.159], [7.33, 7.116, 16.192], [0.912, 9.33, 17.974], [8.725, 5.738, 16.044], [7.122, 3.363, 13.289], [3.309, 6.269, 14.631], [4.775, 1.969, 14.477], [9.79, 4.327, 15.769], [10.254, 2.724, 16.321], [7.619, 0.607, 18.079], [5.95, 5.976, 16.105], [0.848, 2.638, 17.825], [8.988, 8.758, 11.398], [3.066, 4.267, 16.264], [6.897, 5.021, 13.258]]}, "run_times": ["melt and quench of 2 cells with the learned potential PET-MAD, 64 runs (166 atoms): 2,081 to 5,269 s each on 4 vCPUs (AMD EPYC, Intel Xeon).", "r²SCAN relaxation, 128 runs (166 atoms): 111 to 739 s each on 16 vCPUs (AMD EPYC, Intel Xeon).", "HSE06 single point, 4 runs (166 atoms): 415 to 2,049 s each on 16 vCPUs (AMD EPYC, Intel Xeon)."]}